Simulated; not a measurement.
{"formula": "CuGa2AsSe2", "space_group": "I-4m2", "property": "Seebeck coefficient against doping and temperature", "of": {"carriers": "electrons"}, "method": {"name": "Boltzmann equation at a constant relaxation time, on HSE06's bands with spin–orbit coupling, as our own script fitted them to its levels and r²SCAN's", "program": "The DFT code and BoltzTraP2 26.3.1", "known_error": "In our tests on 16 doped crystals with gaps under 1 eV in r²SCAN, it missed 66 measured coefficients by 20 μV/K in the median, and nine in ten by under 70. Our checks add no k-points between the lines that a note describes, so a value can occasionally be off by several times what they show, above all where many bands cross near an edge, as in a supercell."}, "notes": ["Each mass is that of one parabolic band with as many electrons and the same conductivity or Seebeck coefficient. Those are of the electrons alone, and count the undoped crystal's own among them.", "The values without an axis are for grains of all orientations side by side.", "While one sign of carrier conducts, the coefficient depends on how the relaxation time changes with energy, and not on its length. The second set of values has scattering in proportion to the density of states, which in doped crystals missed measurements by more, nearly always falling short, and sometimes had the wrong sign.", "Doping only moves the Fermi level in the static crystal's bands, which is crude at 10²¹ per cm³. Phonon drag and polarons are left out, and whether the crystal can be so doped or so heated isn't calculated.", "The remaining notes are on the crystal's structure and ground state.", "r²SCAN puts Cu's and Ag's filled d levels too high, so such a compound's gap is typically 0.6 to 1.1 eV too narrow, and can close."], "caution": "Some of these results are doubtful; see the notes after them.", "values": {"net_doping_per_cm3": [1e+18, 1e+19, 1e+20, 1e+21], "seebeck_coefficient_microvolt_per_K": {"300 K": [-196, -66, null, null], "600 K": [-289, -123, null, null], "900 K": [-348, -175, -101, null]}, "seebeck_coefficient_with_scattering_by_density_of_states_microvolt_per_K": {"300 K": [-145, -30, null, null], "600 K": [-226, -67, null, null], "900 K": [-278, -103, 9, null]}, "seebeck_coefficient_by_axis_microvolt_per_K": {"a": {"300 K": [-197, -66, null, null], "600 K": [-289, -124, null, null], "900 K": [-348, -177, -104, null]}, "c": {"300 K": [-196, -65, null, null], "600 K": [-288, -122, null, null], "900 K": [-346, -172, -92, null]}}, "conductivity_over_relaxation_time_1e18_per_ohm_m_s": {"300 K": [0.27, 2.2, null, null], "600 K": [0.24, 2.1, null, null], "900 K": [0.21, 1.9, 12, null]}, "conductivity_over_relaxation_time_by_axis_1e18_per_ohm_m_s": {"a": {"300 K": [0.28, 2.3, null, null], "600 K": [0.25, 2.2, null, null], "900 K": [0.22, 2.0, 13, null]}, "c": {"300 K": [0.26, 2.1, null, null], "600 K": [0.23, 2.0, null, null], "900 K": [0.2, 1.8, 11, null]}}, "undoped_seebeck_coefficient_microvolt_per_K": {"600 K": -483, "900 K": -315}, "undoped_seebeck_coefficient_with_scattering_by_density_of_states_microvolt_per_K": {"600 K": -695, "900 K": -456}, "undoped_seebeck_coefficient_by_axis_microvolt_per_K": {"a": {"600 K": -468, "900 K": -305}, "c": {"600 K": -515, "900 K": -339}}, "undoped_conductivity_over_relaxation_time_1e18_per_ohm_m_s": {"600 K": 0.001, "900 K": 0.029}, "undoped_conductivity_over_relaxation_time_by_axis_1e18_per_ohm_m_s": {"a": {"600 K": 0.001, "900 K": 0.03}, "c": {"600 K": 0.00094, "900 K": 0.027}}, "undoped_carriers_of_each_sign_per_cm3": {"600 K": 3500000000000000.0, "900 K": 1.1e+17}, "fermi_level_above_the_conduction_band_bottom_eV": {"300 K": [0.02, 0.16, null, null], "600 K": [-0.04, 0.14, null, null], "900 K": [-0.11, 0.1, 0.46, null]}, "conductivity_mass_in_electron_masses": {"300 K": [0.1, 0.13, null, null], "600 K": [0.12, 0.13, null, null], "900 K": [0.13, 0.15, 0.23, null]}, "seebeck_mass_in_electron_masses": {"300 K": [0.093, 0.1, null, null], "600 K": [0.1, 0.11, null, null], "900 K": [0.11, 0.12, 0.26, null]}, "highest_power_factor_over_relaxation_time_1e10_W_per_m_K2_s": {"300 K": 1.2, "600 K": 4.4, "900 K": 15}, "doping_at_that_power_factor_per_cm3": {"300 K": 3e+18, "600 K": 1e+20, "900 K": 1e+20}, "seebeck_coefficient_at_that_power_factor_microvolt_per_K": {"300 K": -131, "600 K": -59, "900 K": -103}, "with_a_coefficient_of_at_least_100_microvolt_per_K": {"highest_power_factor_over_relaxation_time_1e10_W_per_m_K2_s": {"600 K": 3.2}, "doping_at_that_power_factor_per_cm3": {"600 K": 9e+18}, "seebeck_coefficient_at_that_power_factor_microvolt_per_K": {"600 K": -132}}, "gap_of_these_bands_eV": 0.82}, "structure": {"cell": {"a": 3.963, "c": 16.921}, "sites": [["Cu", "2a", 0, 0, 0], ["Ga", "4e", 0, 0, 0.3337], ["As", "2c", 0, 0.5, 0.25], ["Se", "4f", 0, 0.5, 0.5803]], "relaxed_in": "r²SCAN", "starting_structure": "a calculated one, made by putting other elements into a structure from the Materials Project or the Crystallography Open Database and relaxing it with the learned potential PET-OMat"}, "ground_state": {"method": "r²SCAN", "program": "dft", "energy_above_hull_meV_per_atom": 12, "magnetic_order": "none"}, "notes_on_the_results": {"notes": ["The bands are r²SCAN's, corrected by a fit to HSE06's own levels at 54 k-points. Near the edges the fit misses a point that is left out of it by about 6 meV, on average.", "The bands have a gap of 0.82 eV, against a gap of 0.15 eV in r²SCAN with spin–orbit coupling. HSE06 was made self-consistent on a thin k-mesh, which can widen a narrow gap by about 0.05 eV.", "Within 0.3 eV of their bottom, the conduction bands have minima at Γ (one valley).", "The sums count the calculated bands' states within 1.2 eV of the band edges, with BoltzTraP2's limit on the Fermi function's argument (fd._FD_XMAX) set to 60. For the second set, our script finds the mean squared velocity at each energy in bins of 0.005 meV, on up to eight randomly shifted k-meshes.", "BoltzTraP2 interpolated the bands from 509 k-points that symmetry leaves distinct, and misses further points near the edges by about 1 meV. The crystal's lattice planes lie up to 8.5 Å apart, so each k-point near a band edge was put on a line of 16 across the zone, at right angles to those planes. As a check, the sums were repeated with lines of half as many, and with a Fourier series that is smoother from one line to the next, each time with other random shifts. That changes the given tables of Seebeck coefficients and conductivities by 2% or less, with a coefficient's size taken as at least 86 μV/K and at most 500.", "The undoped values hang on the gap, and the coefficient above all on the assumption that electrons and holes have the same relaxation time. At 600 K they hold only for a perfect crystal, since a real one's defects can outnumber so few carriers. At 300 K so few carriers cross the gap that they aren't given.", "A null Seebeck coefficient at one doping is where the Fermi level would lie over 0.5 eV beyond the gap, which wasn't calculated.", "The highest power factor is sought among the dopings of 10¹⁷ to 10²¹ per cm³ that give the coefficient the carriers' own sign, and leave the Fermi level within 0.5 eV of the gap. At 600 and 900 K it is still rising at one of those limits. At 600 K its coefficient is under 100 μV/K in size, so the carriers' own conduction of heat would leave a poor thermoelectric."]}, "run_times": {"this_property": ["r²SCAN+SOC single point with band energies, 6 runs (6 atoms, 128 k-points): from 15 s (bands at 55 k-points) to 45 s (bands at 114 k-points) on 16 vCPUs, summing to 3.0 min.", "r²SCAN+SOC single point with band energies, 3 runs (6 atoms, 128 k-points): from 24 s (bands at 15 k-points) to 24 s (bands at 14 k-points) on 4 vCPUs (AMD EPYC), summing to 72 s.", "Gaussian-process model of a hybrid's correction to the bands, 3 runs: 2 s each on 4 vCPUs (AMD EPYC), summing to 6 s.", "HSE06+SOC single point with band energies, 2 runs (6 atoms, 25 k-points, light settings): 97 s (bands at 20 k-points) and 2.4 min (bands at 28 k-points) on 16 vCPUs (AMD EPYC).", "BoltzTraP2, band interpolation and Boltzmann transport, 3 runs (6 atoms, 8 bands): from 14 s to 33 s (both of those: 509 irreducible k-points) on 4 vCPUs (AMD EPYC), summing to 73 s.", "BoltzTraP2, band interpolation and search for valleys (6 atoms, 8 bands, 172 irreducible k-points): 16 s on 4 vCPUs (AMD EPYC).", "Together these used 2.1 vCPU-hours."]}}